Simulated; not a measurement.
{"formula": "Na8Mn4O11", "space_group": "P1", "property": "effective masses", "method": {"name": "r²SCAN+U without spin–orbit coupling or phonons, as the bare bands' conductivity masses, averaged over each edge's carriers at 300 K", "program": "The DFT code and BoltzTraP2 26.3.1"}, "notes": ["A carrier's mass is the harmonic mean over directions.", "The distance to the next band is the least at one k-point, among the states within 0.1 eV of the edge.", "A density-of-states mass is that of one band with both spins which would hold as many carriers.", "The moments are held in their order, which a real crystal may have lost at 300 K. Another order, even of nearly the same energy, can halve or double a heavy mass.", "The calculated cell is nearly 2 copies of a smaller one. That folds the bands, so the next band can be the same one, brought from another wavevector.", "These masses can depend strongly on the U, and with the same U two codes differed by a quarter in one of our tests. Real carriers in such a crystal may hop as small polarons, which are left out.", "The remaining notes are on the crystal's structure and ground state.", "In our tests on oxides, the gap in r²SCAN with a U missed measured ones by 0.5 eV on average, and was about as often too wide as too narrow.", "r²SCAN+U can choose the wrong magnetic order, or give one to a crystal that really has none."], "caution": "Some of these results are doubtful; see the notes after them.", "structure": {"cell": {"a": 5.295, "b": 5.629, "c": 9.129, "alpha": 72.16, "beta": 85.23, "gamma": 80.51}, "sites": [["Na", "1a", 0, 0, 0], ["Na", "1a", 0.0039, 0.4237, 0.6285], ["Na", "1a", 0.0096, 0.7215, 0.3127], ["Na", "1a", 0.2514, 0.466, 0.0566], ["Na", "1a", 0.4851, 0.8884, 0.1411], ["Na", "1a", 0.5229, 0.5583, 0.4778], ["Na", "1a", 0.5534, 0.1945, 0.8031], ["Na", "1a", 0.7613, 0.972, 0.5609], ["Mn", "1a", 0.2618, 0.1478, 0.3926], ["Mn", "1a", 0.2689, 0.8307, 0.7207], ["Mn", "1a", 0.7315, 0.6252, 0.9044], ["Mn", "1a", 0.755, 0.299, 0.2287], ["O", "1a", 0.0988, 0.1177, 0.2111], ["O", "1a", 0.1751, 0.8193, 0.5218], ["O", "1a", 0.3547, 0.1769, 0.5822], ["O", "1a", 0.3794, 0.845, 0.9097], ["O", "1a", 0.4115, 0.4482, 0.2774], ["O", "1a", 0.6024, 0.9987, 0.338], ["O", "1a", 0.6056, 0.6, 0.7179], ["O", "1a", 0.6643, 0.289, 0.027], ["O", "1a", 0.8417, 0.6204, 0.1019], ["O", "1a", 0.9131, 0.3277, 0.4078], ["O", "1a", 0.9167, 0.8992, 0.7916]], "relaxed_in": "r²SCAN+U (U = 1.7 eV on Mn)", "starting_structure": "a calculated one from the Open Quantum Materials Database"}, "values": {"electron_mass_mₑ": 8.5, "electron_masses_by_direction_mₑ": {"at 21° from [1−10]": 5.5, "at 9° from c": 9.0, "at 30° from [110]": 16}, "electron_density_of_states_mass_mₑ": 7.8, "effective_density_of_conduction_states_at_300_K_per_cm3": 5.5e+20, "distance_to_the_next_conduction_band_of_its_spin_eV": 0.06, "distance_to_the_conduction_bottom_of_the_other_spin_eV": 0.01, "hole_mass_mₑ": 8.5, "hole_masses_by_direction_mₑ": {"at 2° from a": 4.3, "at 19° from [01−1]": 12, "at 11° from [011]": 26}, "hole_density_of_states_mass_mₑ": 6.4, "effective_density_of_valence_states_at_300_K_per_cm3": 4e+20, "distance_to_the_next_valence_band_of_its_spin_eV": 0.52, "distance_to_the_valence_top_of_the_other_spin_eV": 0.02}, "ground_state": {"method": "r²SCAN+U", "program": "dft", "energy_above_hull_meV_per_atom": 20, "magnetic_order": "ferrimagnetic"}, "notes_on_the_results": {"notes": ["The remaining notes are on the crystal's structure and ground state.", "Its opposed Mn moments are equal, as in an antiferromagnet, and it counts as ferrimagnetic only because no symmetry relates their sites."], "on_the_method": {"known_error": "We have no test on magnets or on bands as narrow as its electrons' and holes', whose masses depend strongly on the functional and the U, and whose real carriers often hop as small polarons."}}, "run_times": {"this_property": ["r²SCAN+U single point with band energies, 5 runs (23 atoms, 168 k-points, spin-polarised): from 33 s (bands at 1 k-point) to 3.0 min (bands at 320 k-points) on 16 vCPUs, summing to 8.1 min.", "BoltzTraP2, band interpolation and Boltzmann transport (23 atoms, 7 bands, 383 irreducible k-points): 4 s on 4 vCPUs (AMD EPYC).", "Together these used 2.2 vCPU-hours."]}}